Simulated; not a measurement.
{"formula": "Rb7Au5H2", "space_group": "Immm", "property": "relaxed structure and formation energy", "method": {"name": "r²SCAN", "program": "our DFT code", "known_error": "On alloys and other crystals with few anions or none in our tests, it missed measured formation enthalpies by 0.05 eV per atom and volumes by 1.5% on average. Its competing phases and elements may have used any of our builds. Put on one zero, their energies agreed within 0.13 meV per atom in nine of ten, but about one magnetic run in fifty ended in another state."}, "notes": ["A learned potential took the relaxation's first steps, and DFT finished it. No distortion of lower symmetry was looked for, except any that an order of spins or orbitals brings, so the crystal may be unstable against one.", "The values with spin–orbit coupling rest on a further run, with no atom moved. All the others leave it out. In our tests on six compounds, our DFT code and VASP differed by 0.01 eV per atom on average in the coupling's effect on the formation energy.", "The hull is built from a list of measured and predicted phases of these elements, in the same method. Most of those were relaxed by a learned potential and then loosely by DFT, which in a few left the potential's cell as it was.", "In our tests the cohesive energies of 22 transition metals missed by 0.4 eV per atom on average, and a compound carries its elements' errors in proportion.", "The states at the Fermi level are averaged over about 0.1 eV.", "A label such as Rb1 counts that element's sites, in the structure's order.", "The formation energy is relative to bcc Rb, fcc Au and H₂ molecules.", "Our list of phases has no other structure of this formula, so none was compared."], "values": {"formation_energy_eV_per_atom": -0.254, "energy_above_hull_meV_per_atom": 53, "cohesive_energy_eV_per_atom": 2.18, "band_gap_eV": 0.0, "states_at_fermi_level_per_eV_per_atom": 0.31, "unenhanced_sommerfeld_coefficient_mJ_per_K2_per_mol_of_atoms": 0.72, "density_g_per_cm3": 5.72, "volume_Å3_per_atom": 32.86, "magnetic_order": "none", "formation_energy_with_spin_orbit_eV_per_atom": -0.225, "band_gap_with_spin_orbit_eV": 0.0, "states_at_fermi_level_with_spin_orbit_per_eV_per_atom": 0.32, "dimensions_of_bonding": 3, "is_polar": false, "nearest_neighbours_Å": {"Au–H": 1.64, "Rb–H": 2.81, "Rb–Au": 3.49}, "neighbours": {"Rb1": "2 H at 2.81 Å (180° apart) and 4 Au at 3.79 Å", "Rb2": "2 H at 2.99 Å (171° apart) and 6 Au (2 at 3.49, 2 at 3.50 and 2 at 3.52 Å)", "Rb3": "1 H at 3.20 Å, 7 Au at 3.54 to 3.96 Å and 4 Rb (2 at 3.80, 1 at 3.97 and 1 at 4.03 Å)", "Au1": "2 H at 1.64 Å (180° apart) and 8 Rb (4 at 3.52 and 4 at 3.75 Å)", "Au2": "8 Rb (2 at 3.50, 2 at 3.54 and 4 at 3.59 Å) [cube]", "Au3": "10 Rb at 3.49 to 3.96 Å", "H": "1 Au at 1.64 Å and 5 Rb (1 at 2.81, 2 at 2.99 and 2 at 3.20 Å) [HAuRb₅ octahedron, uneven bonds, angles 84 to 96°]"}, "shortest_distances_of_other_pairs_Å": {"Rb–Rb": 3.74}, "lowest_mixture_of_other_formulas": [{"formula": "RbAu", "space_group": "Cmcm", "share_of_atoms": 0.714, "formation_energy_eV_per_atom": -0.326, "structure_is_from": "Alexandria"}, {"formula": "RbH", "space_group": "Fm-3m", "share_of_atoms": 0.286, "formation_energy_eV_per_atom": -0.257, "structure_is_from": "the Materials Project"}], "energy_above_that_mixture_meV_per_atom": 53}, "structure": {"cell": {"a": 5.953, "b": 8.912, "c": 17.34}, "sites": [["Rb", "2a", 0, 0, 0], ["Rb", "4h", 0, 0.2099, 0.5], ["Rb", "8l", 0, 0.2772, 0.1836], ["Au", "2d", 0.5, 0, 0.5], ["Au", "4i", 0, 0, 0.3297], ["Au", "4j", 0.5, 0, 0.1351], ["H", "4g", 0, 0.3158, 0]], "relaxed_in": "r²SCAN", "before_relaxation": {"source": "a calculated one, made by putting other elements into a structure from the Materials Project or the Crystallography Open Database and relaxing it with the learned potential PET-OMat", "space_group": "Immm", "cell": {"a": 6.073, "b": 9.269, "c": 17.38}, "sites": [["Rb", "2a", 0, 0, 0], ["Rb", "4h", 0, 0.2077, 0.5], ["Rb", "8l", 0, 0.2817, 0.1824], ["Au", "2d", 0.5, 0, 0.5], ["Au", "4i", 0, 0, 0.3259], ["Au", "4j", 0.5, 0, 0.1345], ["H", "4g", 0, 0.3206, 0]]}}, "notes_on_the_results": {"notes": ["The RbAu in the mixture lies 24 meV per atom below a measured form, which is in space group Pm-3m (COD 1517938).", "No lower state came from starting with parallel spins."]}, "run_times": {"relaxation_and_ground_state": ["The learned potential PET-MAD, first guess at the structure, which DFT may not use (14 atoms): 9 s on 4 vCPUs (AMD EPYC).", "Our DFT code, r²SCAN single point, 4 runs (14 atoms): from 16 s (64 k-points, light settings) to 52 s (64 k-points, spin-polarised, light settings) on 4 vCPUs (Intel Xeon), summing to 2.0 min.", "Our DFT code, r²SCAN single point (14 atoms, 192 k-points): 14 s on 16 vCPUs (Intel Xeon).", "Our DFT code, r²SCAN relaxation (14 atoms, 96 k-points, 5 steps): 16 s on 16 vCPUs (Intel Xeon).", "Our DFT code, r²SCAN single point with band energies (14 atoms, 120 k-points, bands at 108 k-points): 28 s on 16 vCPUs (Intel Xeon).", "Our DFT code, r²SCAN single point with density of states (14 atoms, 48 k-points, 384-point k-mesh for the density of states): 19 s on 16 vCPUs (Intel Xeon).", "Our DFT code, r²SCAN+SOC single point with density of states (14 atoms, 48 k-points, 384-point k-mesh for the density of states): 49 s on 16 vCPUs (Intel Xeon).", "Together these used 42 vCPU-minutes."]}}